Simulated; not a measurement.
{"formula": "UCm2N4", "space_group": "Pbam", "property": "magnetic ordering temperature, exchange couplings and magnons", "method": {"name": "r²SCAN fit to collinear orders' energies, with a classical Monte Carlo", "program": "The DFT code and UppASD 6.0.2", "known_error": "Our tests had too few crystals with such spins to give its error."}, "notes": ["The couplings are from the energies of collinear orders, with the relaxed crystal held. 24 runs were made, in cells of up to 28 atoms. The k-meshes have 24 to 48 points.", "The Curie–Weiss temperature is much rougher than an ordering temperature, and can have the wrong sign where couplings compete.", "With the same couplings, quantum spins S would have mean-field and Curie–Weiss temperatures (S + 1)/S times as large as these classical ones.", "The remaining notes are on the crystal's structure and ground state.", "Nearly all the compounds of Cm from which the hull is built are copies of like elements' compounds, so a missing competing phase is likelier than usual.", "In our tests against measurement, r²SCAN bound U₂N₃ too strongly, by 0.12 to 0.15 eV per atom, though it had UN's formation energy right.", "The gap in r²SCAN is typically 20 to 30% too narrow, by our tests.", "With spin–orbit coupling a gap in r²SCAN is usually too narrow, so it needn't be nearer the real one than the gap without.", "r²SCAN can choose the wrong magnetic order, or give one to a crystal that really has none."], "caution": "Some of these results are doubtful; see the notes after them.", "values": {"neel_temperature_K": null}, "structure": {"cell": {"a": 5.889, "b": 9.944, "c": 3.57}, "sites": [["U", "2a", 0, 0, 0], ["Cm", "4h", 0.0608, 0.3231, 0.5], ["N", "4g", 0.1409, 0.8094, 0], ["N", "4h", 0.2288, 0.0427, 0.5]], "relaxed_in": "r²SCAN", "starting_structure": "a guess, made by putting other elements into another crystal's structure, with its cell estimated from like compounds, by learned potentials and a fit to DFT's volumes"}, "ground_state": {"method": "r²SCAN", "program": "dft", "energy_above_hull_meV_per_atom": 0, "magnetic_order": "antiferromagnetic"}, "notes_on_the_results": {"notes": ["Because of the f moments of Cm, none of the figures below is given as a value.", "They are fitted to E = −Σ J e·e over pairs of unit vectors, so a positive J favours parallel spins. There are 15 couplings, out to 7.4 Å, which take in those of longer bonds. The fit has no separate term for one bond within that reach, at 7.14 Å, so its coupling is either missing or taken in by others. The model lacks a coupling between spins two steps apart along a row of neighbours, at 7.1 Å, which no order in a merely doubled cell can show. The fit misses the energies by 0.02 meV per spin, where those energies span 7.8 meV per spin. The spins are Cm 7.0 μB, by the orders' net moments. Spin–orbit coupling is left out, and the functional describes the f moments of Cm badly, so what follows may be far from the truth.", "The chief couplings in meV, each with the first atom's number of such neighbours and how their spins lie: Cm–Cm −1.47 (2 at 3.28 Å, opposed), −0.95 (2 at 3.57 Å, opposed), −2.02 (1 at 3.59 Å, opposed), +0.04 (4 at 4.85 Å, parallel), −0.54 (2 at 5.06 Å, parallel), +0.09 (2 at 5.45 Å, parallel), +0.03 (2 at 5.89 Å, parallel), −0.12 (2 at 6.17 Å, parallel), −0.15 (1 at 6.25 Å, opposed), −0.20 (1 at 6.47 Å, opposed), −0.09 (4 at 6.51 Å, opposed), −0.03 (4 at 6.89 Å, opposed), −0.02 (4 at 7.13 Å, opposed), +0.09 (2 at 7.20 Å, parallel), +0.12 (2 at 7.39 Å, parallel).", "All of one atom's couplings add up to: Cm +7.25 meV. In such a sum each counts as positive where it favours this order. In the model, parallel spins lie 7.8 meV per spin above this order, with the structure held.", "In the model this order is stable against every small turn, so no spiral, canting or other order lies lower. But the coupling that the model lacks, two steps along a row, can turn such an order into a spiral, and usually lowers the ordering temperature. So a spiral isn't ruled out for the crystal.", "In a classical Monte Carlo (UppASD) it orders at 20 K, against 28 K in mean field. The Curie–Weiss temperature is −32 K for these classical spins.", "Magnons, by UppASD's linear spin-wave theory without anisotropy: their band is 2.3 meV wide, and long waves travel at 0.84 km/s in the fastest direction and 0.60 in the slowest.", "The remaining notes are on the crystal's structure and ground state.", "The ground state's band edges weren't searched for again with spin–orbit coupling, so its gap with that may be too wide."]}, "run_times": {"this_property": ["r²SCAN single point, 17 runs (spin-polarised): from 68 s (14 atoms, 48 k-points) to 3.3 min (28 atoms, 24 k-points) on 4 vCPUs (Intel Xeon), summing to 38 min.", "r²SCAN single point, 7 runs (28 atoms, 24 k-points, spin-polarised): 25 to 48 s each on 16 vCPUs (Intel Xeon), summing to 4.1 min.", "UppASD, classical Heisenberg Monte Carlo temperature scan with the model's ground state and spin waves (8 spins and 140 couplings per cell, supercells of some thousands of spins): 20 s on 16 vCPUs (AMD EPYC).", "Together these used 3.7 vCPU-hours."]}}